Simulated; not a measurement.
{"formula": "ScZr3Fe8", "space_group": "R3m", "property": "electric field gradients and quadrupole couplings", "method": {"name": "r²SCAN", "program": "dft", "known_error": "In our tests on 74 crystals, none a known magnet or with a U, 83 quadrupole couplings lay typically 10% from the measured ones, but small ones can be far off, and in four salts with nearly degenerate d orbitals Fe's Mössbauer splittings were mostly 1.6 to 3 times too large."}, "notes": ["The gradients are for atoms at rest. Vzz is the tensor's principal value of largest size. A coupling is the size of eQVzz/h, for the isotope's tabulated quadrupole moment Q (Stone, IAEA, INDC(NDS)-0833, 2021). A site's number counts its element's sites in the structure's order.", "The gradients are those of the magnetic state, whose order, uneven filling of the orbitals or slight distortion can give a site a gradient or an asymmetry that the structure's symmetry forbids. Where it makes a site's atoms differ, the largest is given. An NQR line leaves out the hyperfine field of that order, which would split it.", "The remaining notes are on the crystal's structure and ground state.", "r²SCAN can give a metal moments that are too large, or that the real one lacks, and can choose the wrong order."], "structure": {"cell": {"a": 5.01, "c": 24.54}, "sites": [["Sc", "3a", 0, 0, 0], ["Zr", "3a", 0, 0, 0.1242], ["Zr", "3a", 0, 0, 0.5002], ["Zr", "3a", 0, 0, 0.626], ["Fe", "3a", 0, 0, 0.3128], ["Fe", "3a", 0, 0, 0.8126], ["Fe", "9b", 0.1664, 0.8336, 0.3959], ["Fe", "9b", 0.1666, 0.8334, 0.896]], "relaxed_in": "r²SCAN", "starting_structure": "a calculated one from the Alexandria database"}, "values": {"sites": {"Sc": {"Vzz_1e21_V_per_m2": 0.08, "asymmetry": 0.0, "Vzz_axis": "along c (towards a neighbouring Zr)", "isotope": "45Sc", "quadrupole_coupling_size_MHz": 0.413, "highest_NQR_line_MHz": 0.088}, "Zr1": {"Vzz_1e21_V_per_m2": 0.65, "asymmetry": 0.0, "isotope": "91Zr", "quadrupole_coupling_size_MHz": 2.77, "highest_NQR_line_MHz": 0.832}, "Zr2": {"Vzz_1e21_V_per_m2": -0.26, "asymmetry": 0.0, "isotope": "91Zr", "quadrupole_coupling_size_MHz": 1.12, "highest_NQR_line_MHz": 0.336}, "Zr3": {"Vzz_1e21_V_per_m2": -0.65, "asymmetry": 0.0, "isotope": "91Zr", "quadrupole_coupling_size_MHz": 2.77, "highest_NQR_line_MHz": 0.83}, "Fe1": {"Vzz_1e21_V_per_m2": -5.73, "asymmetry": 0.0}, "Fe2": {"Vzz_1e21_V_per_m2": -5.59, "asymmetry": 0.0}, "Fe3": {"Vzz_1e21_V_per_m2": -5.73, "asymmetry": 0.03}, "Fe4": {"Vzz_1e21_V_per_m2": -5.59, "asymmetry": 0.05}}}, "ground_state": {"method": "r²SCAN", "program": "dft", "energy_above_hull_meV_per_atom": 0, "magnetic_order": "ferrimagnetic"}, "notes_on_the_results": {"notes": ["At Zr1, Zr2, Zr3, Fe1, Fe2, Fe3 and Fe4, a coarser mesh of k-points may change the gradient by up to a quarter, or by 0.04 × 10²¹ V/m² where it is small."]}, "run_times": {"this_property": ["r²SCAN single point with electric field gradients, 2 runs (12 atoms, spin-polarised): 44 s (500 k-points) and 84 s (1,323 k-points) on 16 vCPUs (AMD EPYC)."]}}